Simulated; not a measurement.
{"formula": "MgCo6As2P2", "space_group": "Amm2", "property": "Bader charges", "method": {"name": "r²SCAN, with Bader's analysis of the density", "program": "our DFT code", "known_error": "In our tests on over 100 crystals, our DFT code's and VASP's mean charges of an element differed by 0.01 e in the median, and by about 0.3 e at most, in perchlorates, where our DFT code's match a calculation with all the electrons."}, "notes": ["Sites are numbered by element in the order of the structure's list, and are given only where an element's atoms differ by 0.05 e or more.", "A Bader charge is not an oxidation state: in a salt it's usually smaller, and in an alloy it also counts how the atoms share the space.", "Our own script averages the atoms' charges, and gives any maximum of the density on a bond between two like atoms of a non-metal or metalloid to those atoms.", "Electrons between the atoms, as in an electride, count as an atom's unless the density has a maximum there.", "The remaining notes are on the crystal's structure and ground state.", "r²SCAN puts the magnetic metals Cr, Fe and Co too low in energy beside many of their compounds, so one that has been made can seem unstable, most of all where that element is among its competing phases.", "r²SCAN can give a metal moments that are too large, or that the real one lacks, and can choose the wrong order."], "caution": "The crystal's structure or ground state is in some doubt; see the notes after the results.", "values": {"mean_charges_e": {"Mg": 1.67, "Co": 0.13, "As": -0.6, "P": -0.62}, "charges_of_unlike_sites_e": {"Co1": 0.2, "Co2": 0.08, "Co3": 0.24, "Co4": 0.01, "P1": -0.55, "P2": -0.7}, "mean_basin_volumes_Å3": {"Mg": 5.4, "Co": 10.6, "As": 17.3, "P": 13.7}}, "structure": {"cell": {"a": 3.417, "b": 6.6, "c": 11.649}, "sites": [["Mg", "2a", 0, 0, 0], ["Co", "2a", 0, 0, 0.4563], ["Co", "2b", 0.5, 0, 0.7764], ["Co", "4d", 0, 0.1948, 0.2466], ["Co", "4e", 0.5, 0.2016, 0.5907], ["As", "4e", 0.5, 0.2282, 0.3952], ["P", "2a", 0, 0, 0.6512], ["P", "2b", 0.5, 0, 0.1738]], "relaxed_in": "r²SCAN", "starting_structure": "a calculated one from the Open Quantum Materials Database"}, "ground_state": {"method": "r²SCAN", "program": "our DFT code", "energy_above_hull_meV_per_atom": 48, "magnetic_order": "antiferromagnetic", "kind_of_order_is_decided_in_this_method": false}, "notes_on_the_results": {"notes": ["The remaining notes are on the crystal's structure and ground state.", "The magnetic order is undecided, since the lowest states are too close to rank with confidence."]}, "run_times": {"this_property": ["Our DFT code, r²SCAN single point with Bader charges (22 atoms, 330 k-points, spin-polarised): 2.0 min on 16 vCPUs (AMD EPYC)."]}}